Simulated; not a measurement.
{"formula": "Cs2PdSb2", "space_group": "Cmcm", "property": "Bader charges", "method": {"name": "r²SCAN+rVV10, with Bader's analysis of the density", "program": "our DFT code", "known_error": "In our tests on over 100 crystals, our DFT code's and VASP's mean charges of an element differed by 0.01 e in the median, and by about 0.3 e at most, in perchlorates, where our DFT code's match a calculation with all the electrons."}, "notes": ["A Bader charge is not an oxidation state: in a salt it's usually smaller, and in an alloy it also counts how the atoms share the space.", "Our own script averages the atoms' charges, and gives any maximum of the density on a bond between two like atoms of a non-metal or metalloid to those atoms.", "The values leave out spin–orbit coupling.", "The remaining notes are on the crystal's structure and ground state.", "Without spin–orbit coupling, a narrow gap in r²SCAN+rVV10 of a compound of Sb, Te, Hg or Tl can be too wide as well as too narrow."], "structure": {"cell": {"a": 7.532, "b": 15.06, "c": 6.772}, "sites": [["Cs", "4c", 0, 0.1988, 0.25], ["Cs", "4c", 0, 0.6036, 0.25], ["Pd", "4a", 0, 0, 0], ["Sb", "8g", 0.1851, 0.8992, 0.25]], "relaxed_in": "r²SCAN+rVV10", "starting_structure": "a calculated one from the Materials Project"}, "values": {"mean_charges_e": {"Cs": 0.72, "Pd": -0.51, "Sb": -0.46}, "mean_basin_volumes_Å3": {"Cs": 40.0, "Pd": 24.2, "Sb": 43.9}}, "ground_state": {"method": "r²SCAN+rVV10", "program": "our DFT code", "energy_above_hull_meV_per_atom": 0, "magnetic_order": "none"}, "run_times": {"this_property": ["Our DFT code, r²SCAN+rVV10 single point with Bader charges (10 atoms, 96 k-points): 26 s on 4 vCPUs (AMD EPYC)."]}}